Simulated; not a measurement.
{"formula": "Co2Ni", "space_group": "Cmcm", "property": "electric field gradients and quadrupole couplings", "method": {"name": "r²SCAN", "program": "our DFT code", "known_error": "In our tests on 74 crystals, none a known magnet or with a U, 83 quadrupole couplings lay typically 10% from the measured ones, but small ones can be far off, and in four salts with nearly degenerate d orbitals Fe's Mössbauer splittings were mostly 1.6 to 3 times too large."}, "notes": ["The gradients are for atoms at rest. Vzz is the tensor's principal value of largest size. A coupling is the size of eQVzz/h, for the isotope's tabulated quadrupole moment Q (Stone, IAEA, INDC(NDS)-0833, 2021).", "The gradient at Ni is less sure than the known error says. In our repeats of gradients over 0.3 × 10²¹ V/m² that passed our other checks, our DFT code's and VASP's sizes differed by over a quarter at 17 of 48 sites of Ni and 12 of 44 of Ir, against 4% of all others.", "The gradients are those of the magnetic state, whose order, uneven filling of the orbitals or slight distortion can give a site a gradient or an asymmetry that the structure's symmetry forbids. Where it makes a site's atoms differ, the largest is given. An NQR line leaves out the hyperfine field of that order, which would split it.", "The remaining notes are on the crystal's structure and ground state.", "r²SCAN puts the magnetic metals Cr, Fe and Co too low in energy beside many of their compounds, so one that has been made can seem unstable, most of all where that element is among its competing phases.", "r²SCAN can give a metal moments that are too large, or that the real one lacks, and can choose the wrong order."], "caution": "Some of these results are doubtful; see the notes after them.", "structure": {"cell": {"a": 7.41, "b": 4.304, "c": 3.984}, "sites": [["Co", "8g", 0.1675, 0.1626, 0.25], ["Ni", "4c", 0, 0.6608, 0.25]], "relaxed_in": "r²SCAN", "starting_structure": "a calculated one from the Alexandria database"}, "values": {"sites": {"Co": {"Vzz_1e21_V_per_m2": -0.56, "asymmetry": 0.46, "Vzz_axis": "towards a neighbouring Co", "isotope": "59Co", "quadrupole_coupling_size_MHz": 5.69, "highest_NQR_line_MHz": 1.19}, "Ni": {"Vzz_1e21_V_per_m2": -0.3, "asymmetry": 0.85, "isotope": "61Ni", "quadrupole_coupling_size_MHz": 1.18, "highest_NQR_line_MHz": 0.657}}}, "ground_state": {"method": "r²SCAN", "program": "our DFT code", "energy_above_hull_meV_per_atom": 15, "magnetic_order": "ferromagnetic"}, "notes_on_the_results": {"notes": ["By Löwdin's projections, Co's d orbitals hold 7.76 electrons, and dxy + dx²−y² − (dxz + dyz)/2 − dz² is −0.02, with z along the axis of Vzz. These counts move charge from anions to cations, so they compare only between sites with like neighbours, and to about 0.03 electron. A positive imbalance makes Vzz more positive, but uneven p orbitals, which aren't counted, often outweigh it.", "At Ni, a coarser mesh of k-points may change the gradient by up to a quarter, or by 0.04 × 10²¹ V/m² where it is small.", "Where the asymmetry is near 1, Vzz's sign and axis say little."]}, "run_times": {"this_property": ["Our DFT code, r²SCAN single point with electric field gradients, 2 runs (6 atoms, spin-polarised): 58 s (3,168 k-points) and 90 s (6,336 k-points) on 16 vCPUs (AMD EPYC).", "Our DFT code, r²SCAN single point (6 atoms, 1,344 k-points, spin-polarised): 2.0 min on 4 vCPUs (AMD EPYC).", "Together these used 47 vCPU-minutes."]}}